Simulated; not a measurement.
{"material": "amorphous Si₀.₆Ho₀.₄O₁.₈ on Si", "family": "amorphous insulators on silicon, germanium and other cubic channels", "design": {"channel": "Si", "host": "Si", "guest": "Ho", "share": 0.4, "nitrogen": 0}, "what": "band alignment of amorphous Si₀.₆Ho₀.₄O₁.₈ and Si(001), as the mean of 10 stacks", "method": "A stack is periodic, with two abrupt interfaces on Si(001), and has no native oxide, interlayer, hydrogen or fixed charge. The insulator has just enough extra anions to take the electrons of the faces' cut bonds. The insulator was melted and quenched between the faces by the learned potential PET-MAD, with every mass set to 25 u, under restraints that keep the channel whole, its back bonds free of anions, the anions apart and the film unpolarised. Then r²SCAN relaxed it for up to about eight steps at one k-point, with the channel's inner planes held, and lined up the two sides by the potentials at their atoms. The insulator's edges are medians over 6 cells of the glass alone, which PET-MAD quenched and r²SCAN relaxed. They are from PBE0 with 1/ε∞ of exact exchange, in one snapshot of PET-MAD's zero-point and 300 K vibrations. The channel's edges are HSE06's at r²SCAN's lattice, with the valence edge raised as spin–orbit coupling raises r²SCAN's. The code is our DFT code, but for the channel's lattice and spin–orbit shift and the glass's ε∞, which are VASP's. The optical permittivity is from r²SCAN in VASP.", "check_against_measurements": {"summary": "This method failed its check, against internal photoemission from one group on 12 channels and photoemission from seven groups on silicon. Between channels, a change in the insulator's conduction edge over the channel's valence edge was 0.68 eV off (root mean square), where 0.5 was allowed and predicting no change gives 0.70. A change of insulator was 0.69 eV off for electrons, against 0.64, and 0.87 for holes, against 0.92. Without silica, both were about twice as far off as predicting no change. Against internal photoemission, the conduction edges of insulators other than silica lay 0.5 eV too low on silicon, on average, and 0.5 eV too high on germanium. Barriers for holes were 0.7 eV too high on average, and Al₂O₃'s and HfO₂'s on silicon 0.9 to 2.3 eV too high. Nine of the alloy channels weren't compared, SiGe among them. The channel's gap, which the barrier for electrons subtracts, is unchecked, as are the density, the permittivity and the bonds.", "properties": {}}, "known_limit": "Where our DFT code holds a lanthanide's 4f shell in the core, it uses pslibrary's PAW files with an added f projector. That projector was set by agreement with VASP, so a repeat in VASP isn't wholly independent.", "caveats": ["The potential feels no long-range field, and it sets where the ions near the interface end up, and so the interface's dipole. Melting eight pairs again in r²SCAN moved their mean barriers by up to 0.7 eV, and the standard errors leave that out.", "A stack has a gap if r²SCAN gives it over 0.3 eV at its one k-point. The others are averaged in, and the mean is unsound if they are the majority.", "The learned potential treated Ho as Y. DFT has Ho with its 4f shell in the core, so the edges leave out any 4f levels.", "By our own rule, a cell is partly crystallised if its cations' strongest Bragg peak is over half a perfect crystal's. Glassy ones have 0.15 to 0.4 of it, and some lie between.", "The hybrid's gaps of these glasses can miss those of real films by about 2 eV either way. Silica's is 9.9 eV against a measured 8.9 (Afanas'ev and Stesmans, 2000)."], "against_photoemission": "This very pair wasn't compared. In the check's Si₀.₆Hf₀.₄O₂ on Si, the insulator's conduction edge over the channel's valence edge is 0.28 eV above one group's measured value, and the barrier for holes is 1.22 eV above one group's measured value. In the check's SiO₂ on Si, the insulator's conduction edge over the channel's valence edge is 0.11 eV below the median of 3 series of measurements (whose values span 0.2 eV), and the barrier for holes is 1.13 eV above the median of 5 series of measurements (whose values span 0.5 eV). This design may miss by another amount.", "percent_of_stacks_with_a_gap": 100.0, "channel_gap_ev": 1.117, "values": {"electron_barrier_ev": 2.069, "hole_barrier_ev": 4.528, "insulator_gap_ev": 7.714, "density_g_cm3": 4.749, "optical_permittivity": 2.756}, "standard_errors_of_sampling": {"electron_barrier_ev": 0.147, "hole_barrier_ev": 0.181, "insulator_gap_ev": 0.145, "density_g_cm3": 0.036, "optical_permittivity": 0.027}, "standard_deviation_between_stacks_ev": 0.434, "with_the_glass_edges_from": {"r2scan": {"electron_barrier_ev": 1.159, "hole_barrier_ev": 2.685}, "hse06": {"electron_barrier_ev": 1.469, "hole_barrier_ev": 3.457}, "dielectric_dependent_pbe0_at_rest": {"electron_barrier_ev": 2.162, "hole_barrier_ev": 4.632}}, "partly_crystallised_but_counted_with_the_rest": {"stacks": "0 of 10", "cells_of_the_glass": "0 of 6"}, "definitions": "The barrier for holes is the channel's valence edge less the insulator's, and that for electrons is the insulator's conduction edge less the channel's. By our own rule, the glass's valence edge passes over one filled level for every 20 anions, which in oxides usually puts it 0.2 to 0.7 eV under the highest, and with nitrogen can put it further. Its conduction edge passes over up to as many empty levels that are spread over fewer than ten atoms.", "run_times": ["r²SCAN and HSE06 on the channel's crystal in our DFT code (8 atoms): 26 s on 16 vCPUs (Intel Xeon).", "melt, quench and vibrations of the glass with PET-MAD, 6 runs (112 atoms): 2,403 to 2,603 s each on 4 vCPUs (AMD EPYC).", "r²SCAN relaxation of the glass in our DFT code, 6 runs (112 atoms): 119 to 552 s each on 16 vCPUs (AMD EPYC, Intel Xeon).", "levels of the glass in our DFT code, once with HSE06 and twice with dielectric-dependent PBE0, 6 runs (112 atoms): 223 to 451 s each on 16 vCPUs (AMD EPYC, Intel Xeon).", "melt and quench of the insulator on the channel with PET-MAD, 10 runs (230 atoms): 1,124 to 1,231 s each on 16 vCPUs (AMD EPYC).", "r²SCAN relaxation of the stack in our DFT code, 10 runs (230 atoms): 161 to 408 s each on 16 vCPUs (AMD EPYC, Intel Xeon)."]}